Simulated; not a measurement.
{"material": "amorphous Si₅₈Al₃₀Zr₁₂ oxide", "nominal_atomic_percent": {"Al": 10.53, "O": 64.91, "Si": 20.35, "Zr": 4.21}, "how_its_cells_were_made": "The learned potential PET-MAD-S 1.6 cooled 6 melts of about 98 atoms (starting temperature 4000 to 4400 K) at 88 to 98 K/ps, with its pressure corrected to DFT's, to 45% of their starting temperature, and then to 300 K in a few ps. VASP, in r²SCAN+rVV10 without spin, then relaxed each glass's atoms and volume at 0 K. Springs kept the hot anions from pairing. So fast a quench leaves more disorder than a real glass has, and the composition may really crystallise or unmix.", "cell": "Number 2 of 6. One cell's values scatter about the glass's.", "atoms_in_the_cell": {"Al": 10, "O": 63, "Si": 20, "Zr": 4}, "structure": {"method": "A learned potential's quench, last relaxed in r²SCAN+rVV10 by our DFT code.", "cubic_cell_side_angstrom": 11.008, "positions_angstrom": {"Al": [[1.66, 0.95, 6.4], [10.54, 7.13, 7.44], [10.21, 3.68, 6.81], [6.61, 9.85, 2.36], [1.59, 2.46, 8.66], [4.87, 0.87, 1.65], [10.58, 4.53, 9.71], [6.33, 8.13, 4.87], [1.22, 3.15, 0.63], [3.5, 4.36, 10.76]], "O": [[9.18, 2.28, 7.18], [8.77, 4.39, 9.94], [5.19, 6.81, 4.63], [4.74, 10.09, 1.75], [1.63, 6.6, 1.77], [1.3, 1.73, 1.64], [1.26, 7.84, 10.43], [6.77, 5.24, 5.82], [8.29, 9.88, 3.06], [4.79, 1.09, 10.99], [4.27, 2.05, 2.74], [0.34, 0.96, 7.61], [9.07, 9.2, 10.85], [8.82, 4.61, 3.52], [8.25, 9.09, 8.45], [2.63, 7.09, 8.23], [3.49, 7.98, 3.12], [2.61, 4.12, 1.44], [2.48, 1.04, 9.09], [10.78, 3.83, 5.2], [9.16, 10.66, 6.63], [5.6, 9.39, 3.85], [2.79, 9.49, 9.12], [6.97, 10.63, 10.26], [0.23, 3.66, 8.32], [4.23, 3.12, 5.14], [2.24, 2.6, 6.91], [2.8, 7.29, 5.61], [5.31, 4.58, 3.08], [9.45, 7.64, 1.89], [1.04, 1.2, 4.83], [8.88, 1.37, 3.39], [9.19, 0.47, 9.18], [5.08, 4.02, 10.11], [9.23, 0.61, 1.01], [6.61, 2.71, 3.92], [0.73, 6.05, 6.77], [9.47, 8.05, 6.27], [3.25, 4.99, 6.78], [8.04, 6.73, 10.87], [4.89, 10.98, 8.6], [2.22, 3.3, 10.12], [10.71, 10.3, 2.99], [6.9, 3.89, 7.99], [7.43, 6.3, 8.34], [3.01, 10.49, 3.59], [10.54, 6.43, 4.19], [2.87, 5.48, 3.77], [0.61, 5.22, 10.92], [3.14, 6.03, 10.69], [6.95, 8.53, 1.32], [10.0, 6.3, 9.01], [6.58, 0.69, 2.25], [7.67, 7.3, 4.02], [0.51, 4.44, 2.81], [2.9, 10.84, 6.8], [10.61, 2.9, 10.82], [9.12, 5.04, 6.9], [7.75, 2.83, 1.41], [4.59, 2.9, 7.77], [6.59, 1.95, 9.42], [7.05, 9.02, 6.13], [0.43, 8.52, 8.05]], "Si": [[4.1, 9.45, 3.11], [10.39, 4.79, 3.99], [8.4, 10.08, 9.7], [9.73, 0.85, 7.58], [3.6, 6.84, 4.29], [1.67, 6.47, 0.14], [1.76, 8.28, 8.93], [9.33, 0.03, 2.54], [5.73, 0.58, 9.81], [7.51, 1.98, 2.77], [4.98, 3.12, 3.7], [2.31, 6.33, 6.85], [5.73, 3.27, 8.86], [3.61, 3.44, 6.6], [8.47, 5.98, 9.55], [8.46, 9.2, 6.85], [3.25, 10.85, 8.38], [7.56, 5.11, 7.21], [8.36, 8.04, 0.75], [1.92, 5.19, 2.49]], "Zr": [[9.56, 8.05, 3.77], [7.0, 5.31, 3.91], [1.38, 0.51, 3.12], [8.77, 2.2, 10.83]]}}, "density": {"method": "The volume that VASP's r²SCAN+rVV10 gave after the learned potential's quench.", "known_error": "It was 4% from the measured density (root mean square) in 45 oxide glasses and dense films.", "g_per_cm3": 2.74}, "thermal_conductivity": {"method": "Calculated by the harmonic theory of Allen and Feldman, in r²SCAN+rVV10 without spin, by our plane-wave PAW DFT code. That relaxed the cell's atoms again at its volume, to 0.003 eV/Å, and found its force constants by perturbation theory, at 500 eV and Γ. They were interpolated to 4×4×4 wavevectors, with the long-ranged forces of the Born charges. A mode's diffusivity sums its couplings to the others by the heat flux, and we gave that sum's delta function a Gaussian's standard deviation of 1.5 meV, which is four spacings of the lower half of the modes. The modes have Bose–Einstein statistics, and the structure is frozen at every temperature. Anharmonicity, the long free paths of sound waves, any electrons' heat and a film's interfaces are left out.", "known_error": "It usually reads low, and it failed its check on films. For about 55 bulk oxide glasses at room temperature, it gave a median 0.8 of the measured value, and 0.65 to 1.1 for eight in ten. About a quarter of those were measured as diffusivities, which we multiplied by our own heat capacities. For 19 oxide and nitride films the median was 0.8 too, but that range was 0.5 to 1.6, and it predicted the changes between one laboratory's films no better than assuming none. In–Zn and In–Ga–Zn oxides read 0.45 to 0.75, and no oxide of Hf or Zr could be checked. Other temperatures are nearly unchecked, and the cold values can be much lower still, as Si₃N₄'s was at 100 K.", "at_300_k_w_per_m_k": 0.806, "along_x_y_and_z_at_300_k_w_per_m_k": [0.759, 0.828, 0.831], "by_temperature_w_per_m_k": {"100 K": 0.397, "150 K": 0.552, "200 K": 0.662, "250 K": 0.744, "300 K": 0.806, "400 K": 0.891, "500 K": 0.944, "600 K": 0.978}}, "dielectric_response": {"method": "Perturbation theory in r²SCAN+rVV10 by our DFT code, on a shifted 2×2×2 mesh, with the ions' part from the harmonic modes at Γ. One soft mode can dominate that part in a cell.", "known_error": "These weren't themselves checked against measurements. In 356 oxide cells both constants were a median 2% above those of a method in VASP, whose static constant erred by about 25% against measured oxides. That one was 1.6 to 1.8 times too high for five of nine films with much La or Zr, and only 0.4 to 0.6 of the four highest measured constants, those of Nb₂O₅, SrTa₂O₆, LaLuO₃ and a bismuth borate.", "electronic_dielectric_constant": 2.51, "static_dielectric_constant": 6.1, "mean_born_charges_e": {"Al": 2.74, "O": -1.73, "Si": 3.22, "Zr": 4.25}}, "run_times": ["r²SCAN+rVV10 relaxation, perturbation theory with a field and Allen–Feldman sums in our DFT code (97 atoms): 399 s on 16 vCPUs (AMD EPYC)."]}